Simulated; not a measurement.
{"formula": "BaV4O9", "space_group": "P2/c", "property": "orbital make-up of the electronic states", "method": {"name": "r²SCAN+U (U = 1 eV on V), with Löwdin's projections of the states", "program": "our DFT code", "known_error": "In our tests on eleven compounds of Cr to Ni, VASP's U, which acts on other orbitals than our DFT code's, gave the d states 1 to 9 points more of the valence edge, in one made the lowest empty state another band's, and moved the d states' centre up by up to 0.4 eV and the anion's p down by up to 0.6 in the five where those were compared, while another choice of orbitals often changes a share by 10 to 60% of itself."}, "notes": ["Our DFT code projects the states on free atoms' orbitals, made orthogonal by Löwdin's method, and our own script averages over energy, so counts and shares are approximate.", "A shell's centre is the mean energy of the middle 80% of its filled states, over all its element's atoms, and its marks are the means around their 10% and 90% points. Its count includes its share of the bonds, so a formally empty shell has one too.", "What a shell has below the lowest energy that is counted, as in the 2s bands of N, O and F, is left out, so its count can be short.", "Energies are from the valence-band top, and states are counted down to −12 eV, or −17 for Ba 5p. A shell may have gaps between its marks, so its centre is a mean and needn't be a level. Weight in a distant band can pull a mark far out, and the centre too.", "The U lowers the filled states of the shell that it acts on and raises the empty ones, so these figures depend on its size.", "The shares of the highest filled and the lowest empty state are means over any states that are degenerate with them. Those within 0.3 eV can differ, since a flatter band nearby can outweigh that state.", "The rest of the states lies in shells that aren't named, such as most elements' outer s, or in no orbital, as between the atoms. Most metals' empty p shells aren't projected on, so their neighbours' counts and shares take in part of that weight.", "The empty d shell of Ba is projected on for the shares, and not for the counts.", "The d shell of Ba is wide enough to take in part of the neighbours' states, so its weight in the filled states can be too high.", "These states are calculated without spin–orbit coupling, which would split Ba 5p.", "The remaining notes are on the crystal's structure and ground state.", "r²SCAN+U can choose the wrong magnetic order, or give one to a crystal that really has none.", "A U can give moments to a compound with one d electron that really has none, as it does the metal SrVO₃, and VO₂, whose ions really pair."], "caution": "The crystal's structure or ground state is in some doubt; see the notes after the results.", "values": {"filled_shells": {"Ba 5p": {"electrons_per_atom": 5.9, "centre_eV": -12.08, "lower_mark_eV": -12.2, "upper_mark_eV": -11.6}, "V 3d": {"electrons_per_atom": 3.0, "centre_eV": -3.75, "lower_mark_eV": -6.2, "upper_mark_eV": -0.4}, "O 2p": {"electrons_per_atom": 4.9, "centre_eV": -4.12, "lower_mark_eV": -6.1, "upper_mark_eV": -2.4}}, "shares_within_0.3_eV_of_the_valence_band_top_percent": {"V 3d": 76, "O 2p": 22, "the rest": 1}, "shares_within_0.3_eV_of_the_conduction_band_bottom_percent": {"V 3d": 78, "O 2p": 19, "Ba 5d": 1, "the rest": 2}, "shares_of_the_highest_filled_state_percent": {"V 3d": 73, "O 2p": 25, "the rest": 2}, "shares_of_the_lowest_empty_state_percent": {"V 3d": 80, "O 2p": 16, "Ba 5d": 1, "the rest": 3}}, "structure": {"cell": {"a": 7.769, "b": 4.975, "c": 9.345, "beta": 111.34}, "sites": [["Ba", "2e", 0, 0.172, 0.25], ["V", "4g", 0.3082, 0.262, 0.6537], ["V", "4g", 0.4315, 0.2489, 0.0495], ["O", "2f", 0.5, 0.4522, 0.25], ["O", "4g", 0.1092, 0.3613, 0.6532], ["O", "4g", 0.2375, 0.0855, 0.057], ["O", "4g", 0.3321, 0.4069, 0.4664], ["O", "4g", 0.418, 0.0804, 0.8545]], "relaxed_in": "r²SCAN+U (U = 1 eV on V)", "starting_structure": "a measured one from the Crystallography Open Database"}, "ground_state": {"method": "r²SCAN+U", "program": "our DFT code", "energy_above_hull_meV_per_atom": 7, "magnetic_order": "antiferromagnetic"}, "notes_on_the_results": {"notes": ["The highest energy at which Ba 5p holds most of the states is −11.86 eV, and the next band begins 4.85 eV above that.", "The remaining notes are on the crystal's structure and ground state.", "Learned potentials relaxed some other structures of this formula and put them higher, and DFT didn't calculate them, so one may still be lower.", "The electrons with a U may settle in several states, and this is the lowest that a search found in this cell."]}, "run_times": {"this_property": ["Our DFT code, r²SCAN+U single point with density of states, 2 runs (56 atoms, 36 k-points, 336-point k-mesh for the density of states, spin-polarised): 11 to 14 min each on 16 vCPUs.", "Of these, the runs added for the analysis of the shells used 3.6 vCPU-hours.", "Of these, the runs added for the analysis of the band edges used 3.0 vCPU-hours."]}}